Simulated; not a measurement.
{"formula": "Lu2ReC2", "space_group": "Pnma", "property": "relaxed structure and formation energy", "method": {"name": "r²SCAN", "program": "dft", "known_error": "On alloys and other crystals with few anions or none in our tests, it missed measured formation enthalpies by 0.05 eV per atom and volumes by 1.5% on average. Its competing phases and elements may have used any of our builds. Put on one zero, their energies agreed within 0.13 meV per atom in nine of ten, but about one magnetic run in fifty ended in another state."}, "notes": ["A learned potential took the relaxation's first steps, and DFT finished it. No distortion of lower symmetry was looked for, except any that an order of spins or orbitals brings, so the crystal may be unstable against one.", "The values with spin–orbit coupling rest on a further run, with no atom moved. All the others leave it out.", "The hull is built from a list of measured and predicted phases of these elements, in the same method. Most of those were relaxed by a learned potential and then loosely by DFT, which in a few left the potential's cell as it was.", "In our tests the cohesive energies of 22 transition metals missed by 0.4 eV per atom on average, and a compound carries its elements' errors in proportion.", "The states at the Fermi level are averaged over about 0.1 eV.", "A label such as Lu1 counts that element's sites, in the structure's order.", "The formation energy is relative to hcp Lu (ferromagnetic in r²SCAN, unlike the real metal; the moments lower that metal by about 25 meV per Lu atom), hcp Re and graphite.", "Our list of phases has no other structure of this formula, so none was compared."], "values": {"formation_energy_eV_per_atom": -0.586, "energy_above_hull_meV_per_atom": 0, "cohesive_energy_eV_per_atom": 6.87, "band_gap_eV": 0.0, "states_at_fermi_level_per_eV_per_atom": 0.32, "unenhanced_sommerfeld_coefficient_mJ_per_K2_per_mol_of_atoms": 0.75, "density_g_per_cm3": 12.11, "volume_Å3_per_atom": 15.36, "magnetic_order": "none", "formation_energy_with_spin_orbit_eV_per_atom": -0.578, "band_gap_with_spin_orbit_eV": 0.0, "states_at_fermi_level_with_spin_orbit_per_eV_per_atom": 0.32, "dimensions_of_bonding": 3, "is_polar": false, "nearest_neighbours_Å": {"Re–C": 1.92, "Lu–C": 2.43}, "neighbours": {"Lu1": "4 C (1 at 2.44, 2 at 2.49 and 1 at 2.57 Å), 5 Re (2 at 3.08, 2 at 3.30 and 1 at 3.52 Å) and 8 Lu at 3.28 to 3.56 Å", "Lu2": "5 C at 2.43 to 2.49 Å, 4 Re (1 at 3.02, 1 at 3.05 and 2 at 3.15 Å) and 8 Lu at 3.40 to 3.56 Å [1 more Re at 3.54 Å]", "Re": "3 C (1 at 1.92, 1 at 1.94 and 1 at 2.04 Å) and 8 Lu at 3.02 to 3.30 Å", "C1": "1 Re at 1.92 Å and 5 Lu at 2.44 to 2.57 Å", "C2": "2 Re at 1.94 and 2.04 Å (172° apart) and 4 Lu (1 at 2.43, 1 at 2.47 and 2 at 2.49 Å)"}, "shortest_distances_of_other_pairs_Å": {"Re–Re": 3.97}, "lowest_mixture_of_other_formulas": [{"formula": "Lu3ReC3", "space_group": "Cmcm", "share_of_atoms": 0.778, "formation_energy_eV_per_atom": -0.576, "structure_is_by_analogy": true}, {"formula": "Lu2Re2C3", "space_group": "C2/m", "share_of_atoms": 0.156, "formation_energy_eV_per_atom": -0.464, "structure_is_by_analogy": true}, {"formula": "LuRe2", "space_group": "P6_3/mmc", "share_of_atoms": 0.067, "formation_energy_eV_per_atom": -0.344, "structure_is_from": "the Materials Project"}], "energy_above_that_mixture_meV_per_atom": -43}, "structure": {"cell": {"a": 6.439, "b": 4.959, "c": 9.621}, "sites": [["Lu", "4c", 0.0371, 0.25, 0.2172], ["Lu", "4c", 0.1754, 0.25, 0.5582], ["Re", "4c", 0.2141, 0.25, 0.8707], ["C", "4c", 0.3282, 0.25, 0.055], ["C", "4c", 0.4456, 0.25, 0.7411]], "relaxed_in": "r²SCAN", "before_relaxation": {"source": "a calculated one from the Materials Project", "space_group": "Pnma", "cell": {"a": 6.483, "b": 4.989, "c": 9.677}, "sites": [["Lu", "4c", 0.0328, 0.25, 0.2187], ["Lu", "4c", 0.1795, 0.25, 0.557], ["Re", "4c", 0.2202, 0.25, 0.8694], ["C", "4c", 0.3275, 0.25, 0.0563], ["C", "4c", 0.4535, 0.25, 0.7405]]}}, "notes_on_the_results": {"notes": ["Through its 4 C, Lu1 shares edges with 4 Lu, and corners with 6 Lu (Lu–C–Lu 82 to 168°) and 6 Re. Through its 5 C, Lu2 shares edges with 6 Lu and 2 Re, and corners with 6 Lu (Lu–C–Lu 84 to 178°) and 3 Re. Through its 3 C, Re shares edges with 2 Lu, and corners with 9 Lu and 2 Re (Re–C–Re 172°).", "The relaxed crystal is itself among the listed phases, one from the Materials Project, and the Materials Project or the COD lists a sample in its space group.", "No lower state came from starting with parallel spins."]}, "run_times": {"relaxation_and_ground_state": ["r²SCAN single point, 2 runs (20 atoms): 39 s (108 k-points, light settings) and 44 s (36 k-points, spin-polarised) on 4 vCPUs (Intel Xeon).", "r²SCAN single point, 3 runs (20 atoms): from 9 s (108 k-points, spin-polarised, light settings) to 29 s (288 k-points) on 16 vCPUs, summing to 59 s.", "r²SCAN relaxation (20 atoms, 120 k-points, 6 steps): 14 s on 16 vCPUs (AMD EPYC).", "r²SCAN single point with band energies (20 atoms, 144 k-points, bands at 162 k-points): 17 s on 16 vCPUs (AMD EPYC).", "r²SCAN single point with density of states (20 atoms, 90 k-points, 720-point k-mesh for the density of states): 14 s on 16 vCPUs (AMD EPYC).", "r²SCAN+SOC single point with density of states (20 atoms, 90 k-points, 720-point k-mesh for the density of states): 65 s on 16 vCPUs (AMD EPYC).", "Together these used 51 vCPU-minutes."]}}